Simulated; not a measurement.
{"formula": "PuHfCl6", "space_group": "C2/m", "property": "electric field gradients and quadrupole couplings", "method": {"name": "r²SCAN+rVV10", "program": "dft", "known_error": "In our tests on 74 crystals, none a known magnet or with a U, 83 quadrupole couplings lay typically 10% from the measured ones, but small ones can be far off, and in four salts with nearly degenerate d orbitals Fe's Mössbauer splittings were mostly 1.6 to 3 times too large."}, "notes": ["The gradients are for atoms at rest. Vzz is the tensor's principal value of largest size. A coupling is the size of eQVzz/h, for the isotope's tabulated quadrupole moment Q (Stone, IAEA, INDC(NDS)-0833, 2021). A site's number counts its element's sites in the structure's order.", "Spin–orbit coupling is left out, which can move the gradients at and beside Pu and Hf. In our tests it moved some heavy elements' by next to nothing, and Bi's in Bi₂Se₃ by over half.", "The gradients are those of the magnetic state, whose order, uneven filling of the orbitals or slight distortion can give a site a gradient or an asymmetry that the structure's symmetry forbids. Where it makes a site's atoms differ, the largest is given. An NQR line leaves out the hyperfine field of that order, which would split it.", "The remaining notes are on the crystal's structure and ground state.", "A partly filled 5f shell has several states in r²SCAN, and a calculation can end in one that is up to 0.1 eV per atom above the lowest, with another gap and another ranking of the magnetic orders. In our tests, r²SCAN's volumes for metals with moments on plutonium ran from 6% too small to 10% too large.", "The ground state's moments on plutonium are the spins alone, without the orbital moments that spin–orbit coupling brings. The real moments on plutonium, and their order, may be quite different, and in many such metals they vanish.", "DFT can miss strong correlation in the 5f bands of plutonium, so the real states at the Fermi level may be quite different.", "Without a U, r²SCAN+rVV10 can turn an insulating oxide or halide with moments into a metal.", "r²SCAN+rVV10 can give a metal moments that are too large, or that the real one lacks, and can choose the wrong order."], "caution": "Some of these results are doubtful; see the notes after them.", "values": {"sites": {"Pu": {"Vzz_1e21_V_per_m2": null}, "Hf": {"Vzz_1e21_V_per_m2": 7.77, "asymmetry": 0.02, "isotope": "177Hf", "quadrupole_coupling_size_MHz": 633, "highest_NQR_line_MHz": 136}, "Cl1": {"Vzz_1e21_V_per_m2": 9.05, "asymmetry": 0.06, "Vzz_axis": "towards a neighbouring Hf", "isotope": "35Cl", "quadrupole_coupling_size_MHz": 17.9, "highest_NQR_line_MHz": 8.94}, "Cl2": {"Vzz_1e21_V_per_m2": 5.36, "asymmetry": 0.97, "isotope": "35Cl", "quadrupole_coupling_size_MHz": 10.6, "highest_NQR_line_MHz": 6.07}}}, "structure": {"cell": {"a": 6.635, "b": 10.734, "c": 6.429, "beta": 106.89}, "sites": [["Pu", "2a", 0, 0, 0], ["Hf", "2d", 0, 0.5, 0.5], ["Cl", "4i", 0.2461, 0, 0.712], ["Cl", "8j", 0.206, 0.3356, 0.7417]], "relaxed_in": "r²SCAN+rVV10", "starting_structure": "a calculated one from the Alexandria database"}, "ground_state": {"method": "r²SCAN+rVV10", "program": "dft", "energy_above_hull_meV_per_atom": 66, "magnetic_order": "ferromagnetic", "kind_of_order_is_decided_in_this_method": false}, "notes_on_the_results": {"notes": ["In 10²¹ V/m², Vzz comes out as −20.0 (asymmetry 0.12) at Pu. That isn't given as a value, since the f shell may be partly filled, and this calculation can't be relied on for which of its orbitals are filled.", "By Löwdin's projections, Cl1's p orbital along the axis of Vzz holds 1.70 electrons, and the two across it 1.85 each on average; Cl2's p orbital along the axis of Vzz holds 1.73 electrons, and the two across it 1.82 each on average. These counts move charge from anions to cations, so they compare only between sites with like neighbours, and to about 0.03 electron. In our tests an imbalance of under 0.2 electron followed the gradient poorly.", "At Hf, a coarser mesh of k-points may change the gradient by up to a quarter, or by 0.04 × 10²¹ V/m² where it is small.", "Where the asymmetry is near 1, Vzz's sign and axis say little.", "The remaining notes are on the crystal's structure and ground state.", "The magnetic order is undecided, since the lowest states are too close to rank with confidence."]}, "run_times": {"this_property": ["r²SCAN+rVV10 single point with electric field gradients, 2 runs (8 atoms, spin-polarised): 56 s (840 k-points) and 2.6 min (1,920 k-points) on 16 vCPUs.", "r²SCAN+rVV10 single point (8 atoms, 480 k-points, spin-polarised): 76 s on 16 vCPUs (Intel Xeon).", "Together these used 77 vCPU-minutes."]}}